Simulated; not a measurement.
{"formula": "MnHBr4", "space_group": "P-1", "property": "Bader charges", "method": {"name": "r²SCAN+U+rVV10 (U = 1.7 eV on Mn), with Bader's analysis of the density", "program": "our DFT code", "known_error": "In our tests on over 100 crystals, our DFT code's and VASP's mean charges of an element differed by 0.01 e in the median, and by about 0.3 e at most, in perchlorates, where our DFT code's match a calculation with all the electrons."}, "notes": ["Sites are numbered by element in the order of the structure's list, and are given only where an element's atoms differ by 0.05 e or more.", "A Bader charge is not an oxidation state: in a salt it's usually smaller, and in an alloy it also counts how the atoms share the space.", "Our own script averages the atoms' charges, and gives any maximum of the density on a bond between two like atoms of a non-metal or metalloid to those atoms.", "The remaining notes are on the crystal's structure and ground state.", "In our tests on five chlorides and bromides, the gap in r²SCAN with a U was up to 1.5 eV too narrow.", "r²SCAN+U+rVV10 can choose the wrong magnetic order, or give one to a crystal that really has none."], "caution": "The crystal's structure or ground state is in some doubt; see the notes after the results.", "values": {"mean_charges_e": {"Mn": 1.42, "H": 0.24, "Br": -0.41}, "charges_of_unlike_sites_e": {"Br1": -0.5, "Br2": -0.45, "Br3": -0.27, "Br4": -0.44}, "mean_basin_volumes_Å3": {"Mn": 10.9, "H": 4.2, "Br": 34.1}}, "structure": {"cell": {"a": 6.1, "b": 6.407, "c": 7.791, "alpha": 86.12, "beta": 86.53, "gamma": 87.37}, "sites": [["Mn", "2i", 0.0108, 0.2561, 0.377], ["H", "2i", 0.4524, 0.7819, 0.8556], ["Br", "2i", 0.2324, 0.4321, 0.63], ["Br", "2i", 0.2361, 0.9219, 0.3905], ["Br", "2i", 0.2491, 0.9183, 0.8743], ["Br", "2i", 0.2534, 0.4033, 0.1465]], "relaxed_in": "r²SCAN+U+rVV10 (U = 1.7 eV on Mn)", "starting_structure": "a calculated one from the Alexandria database"}, "ground_state": {"method": "r²SCAN+U+rVV10", "program": "our DFT code", "energy_above_hull_meV_per_atom": 62, "magnetic_order": "antiferromagnetic"}, "repeats": [{"of": "Bader's analysis", "report": ["The program critic2 divided VASP's r²SCAN+U+rVV10 density of our DFT code's structure among the atoms by Bader's method.", "VASP can't search for the lowest filling of the d orbitals, so it was started from the one that our DFT code found, and kept that.", "Bader charges, in e, as each element's mean: Mn +1.43, H +0.23 and Br −0.42.", "Where an element's atoms differ, their charges by site are: Br1 −0.50, Br2 −0.45, Br3 −0.26 and Br4 −0.44."]}], "notes_on_the_results": {"notes": ["The remaining notes are on the crystal's structure and ground state.", "The crystal's relaxation began in space group C2/c with 12 atoms in the primitive cell, and didn't keep that symmetry.", "Against the structure on which the magnetic orders were first compared, the lowest one's relaxation strains the crystal by up to 19.3% and shifts atoms by up to 1.10 Å."]}, "run_times": {"this_property": ["Our DFT code, r²SCAN+U+rVV10 single point with Bader charges (48 atoms, 84 k-points, spin-polarised): 12 min on 32 vCPUs (Intel Xeon)."]}}